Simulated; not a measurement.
{"formula": "Ba4SbPO", "space_group": "I4mm", "property": "phonon spectrum", "method": {"name": "harmonic phonons by finite displacements in r²SCAN+rVV10", "program": "Our DFT code for the forces and phonopy 4.13 for the interpolation, with our own scripts for the force constants and sums", "known_error": "In our tests of r²SCAN, 11 of 136 crystals with a measured structure had an imaginary mode, and in 7 crystals whose lowest mode was at 20i to 73i cm⁻¹, VASP's lay within 9 cm⁻¹ of it."}, "notes": ["The force constants are from frozen waves at 4 distinct wavevectors, on a superlattice that is at least 10 Å across.", "The LO–TO splitting is from Born charges and ε∞ found by perturbation theory in our DFT code with r²SCAN.", "The optical frequencies at Γ are without the shift of the longitudinal modes.", "The zone's boundary is listed only where a wave doubles the cell.", "The dispersion's lines are in the reciprocal axes of the conventional cell, and run from Γ up to the wave that doubles the primitive cell. A point with * is interpolated, which is least sure for the lowest branches, and can make a real mode imaginary. At ζ = 0 the longitudinal modes have their shift for that direction.", "A negative frequency is an imaginary one.", "Wavevectors q are in the reciprocal axes of the conventional cell.", "The values leave out spin–orbit coupling.", "The remaining notes are on the crystal's structure and ground state.", "Without spin–orbit coupling, a narrow gap in r²SCAN+rVV10 of a compound of Sb, Te, Hg or Tl can be too wide as well as too narrow.", "With spin–orbit coupling a gap in r²SCAN+rVV10 is usually too narrow, so it needn't be nearer the real one than the gap without."], "caution": "Some of these results are doubtful; see the notes after them.", "structure": {"cell": {"a": 5.131, "c": 18.069}, "sites": [["Ba", "2a", 0, 0, 0], ["Ba", "2a", 0, 0, 0.3591], ["Ba", "4b", 0, 0.5, 0.1623], ["Sb", "2a", 0, 0, 0.8057], ["P", "2a", 0, 0, 0.536], ["O", "2a", 0, 0, 0.1414]], "relaxed_in": "r²SCAN+rVV10", "starting_structure": "a calculated one from the Alexandria database"}, "values": {"has_imaginary_modes": null, "highest_frequency_cm-1": 376, "optical_frequencies_at_gamma_cm-1": [36, 36, 53, 57, 57, 79, 79, 82, 99, 99, 109, 119, 119, 128, 201, 248, 248, 272], "highest_longitudinal_frequency_at_gamma_cm-1": 310, "frequencies_at_zone_boundary_cm-1": {"q = (1/2, 1/2, 0)": [-6, 21, 28, 61, 64, 68, 75, 75, 77, 82, 87, 89, 108, 122, 145, 146, 175, 186, 252, 375, 376], "q = (0, 0, 1)": [27, 27, 31, 31, 53, 57, 57, 60, 70, 77, 77, 99, 99, 103, 119, 119, 143, 215, 248, 248, 308], "q = (1/2, 0, 1/2)": [28, 36, 47, 57, 60, 60, 72, 82, 84, 90, 98, 100, 105, 114, 125, 135, 178, 189, 260, 261, 376]}, "dispersion_cm-1": {"(ζ, 0, 0)": {"ζ = 0": [0, 0, 0, 36, 44, 53, 57, 58, 79, 82, 82, 99, 109, 112, 119, 127, 161, 201, 248, 272, 290], "ζ = 1/4*": [28, 31, 34, 44, 54, 59, 61, 73, 78, 81, 93, 101, 107, 118, 120, 134, 170, 193, 255, 265, 336], "ζ = 1/2*": [28, 36, 48, 57, 61, 61, 74, 80, 82, 90, 98, 100, 107, 113, 125, 135, 178, 189, 260, 261, 376], "ζ = 3/4*": [19, 34, 45, 46, 60, 60, 64, 73, 76, 84, 85, 100, 102, 121, 122, 126, 161, 198, 255, 275, 327], "ζ = 1": [27, 27, 31, 31, 53, 57, 57, 60, 70, 77, 77, 99, 99, 103, 119, 119, 143, 215, 248, 248, 308]}, "(ζ, ζ, 0)": {"ζ = 0": [0, 0, 0, 36, 44, 53, 57, 58, 79, 82, 82, 99, 109, 112, 119, 127, 161, 201, 248, 272, 290], "ζ = 1/8*": [18, 22, 37, 39, 48, 53, 63, 63, 81, 81, 87, 101, 108, 116, 124, 132, 160, 196, 268, 268, 306], "ζ = 1/4*": [22, 30, 41, 49, 57, 63, 69, 71, 82, 86, 96, 99, 105, 115, 134, 147, 159, 190, 260, 314, 338], "ζ = 3/8*": [17, 20, 37, 60, 62, 65, 73, 75, 81, 83, 88, 95, 108, 118, 143, 148, 170, 187, 254, 358, 365], "ζ = 1/2": [-6, 21, 28, 61, 64, 68, 75, 75, 77, 82, 87, 89, 108, 122, 145, 146, 175, 186, 252, 375, 376]}, "(0, 0, ζ)": {"ζ = 0": [0, 0, 0, 36, 36, 53, 57, 57, 79, 79, 83, 99, 99, 119, 119, 126, 128, 222, 248, 248, 310], "ζ = 1/4*": [9, 9, 18, 36, 36, 53, 57, 57, 79, 79, 83, 99, 99, 118, 119, 119, 134, 221, 248, 248, 310], "ζ = 1/2*": [17, 17, 34, 34, 35, 53, 57, 57, 78, 78, 82, 99, 99, 110, 119, 119, 139, 219, 248, 248, 309], "ζ = 3/4*": [23, 23, 33, 33, 50, 53, 57, 57, 77, 77, 77, 99, 99, 105, 119, 119, 142, 216, 248, 248, 308], "ζ = 1": [27, 27, 31, 31, 53, 57, 57, 60, 70, 77, 77, 99, 99, 103, 119, 119, 143, 215, 248, 248, 308]}}, "density_of_states": {"bin_width_cm-1": 20, "percent_of_modes": [2, 9, 11, 16, 17, 11, 6, 4, 4, 4, 0, 0, 3, 4, 1, 1, 1, 1, 3], "percent_imaginary": "<0.1"}, "mean_frequency_cm-1": null, "zero_point_energy_meV_per_atom": null, "vibrational_entropy_J_per_K_mol_atoms": null, "isochoric_heat_capacity_J_per_K_mol_atoms": null}, "ground_state": {"method": "r²SCAN+rVV10", "program": "our DFT code", "energy_above_hull_meV_per_atom": 2, "magnetic_order": "none"}, "notes_on_the_results": {"notes": ["It isn't settled whether any mode is imaginary. The lowest calculated mode is 6i cm⁻¹ at q = (1/2, 1/2, 0). That mode's stiffness is within the calculation's noise of zero. It has 97% of its kinetic energy on Ba. Ba moves furthest.", "The sums over the modes don't count as values, since they need every mode to be real, which is in doubt. With every imaginary mode taken as a real one of the same size, the sums over the zone give a mean frequency of 120 cm⁻¹, a zero-point energy of 22.3 meV per atom, and at 298 K an entropy of 45.4 and a heat capacity of 24.0 J/(K·mol of atoms). The lowest gap in the spectrum runs from 178 to 186 cm⁻¹."]}, "run_times": {"this_property": ["Our DFT code, r²SCAN+rVV10 single point (7 atoms, 256 k-points): 16 s on 4 vCPUs (AMD EPYC).", "Our DFT code, r²SCAN+rVV10 single point, 39 runs: from 10 s (7 atoms, 256 k-points) to 31 s (14 atoms, 128 k-points) on 16 vCPUs, summing to 14 min.", "Our DFT code, r²SCAN DFPT permittivity and Born charges with their ground state (7 atoms, 100 k-points, 600-point k-mesh for the density and further k-points of its own for the field's response): 70 s on 16 vCPUs (AMD EPYC).", "phonopy, phonon spectrum and thermal properties from given force constants (7 atoms): 1 s on 4 vCPUs (AMD EPYC).", "phonopy, phonon density of states from given force constants (7 atoms): 1 s on 4 vCPUs (AMD EPYC).", "phonopy, phonon dispersion from given force constants (7 atoms): 1 s on 4 vCPUs (AMD EPYC).", "Together these used 4.2 vCPU-hours."]}}